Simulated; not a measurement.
{"formula": "EuI2", "space_group": "P2_1/c", "property": "electric field gradients and quadrupole couplings", "method": {"name": "r²SCAN+rVV10", "program": "dft", "known_error": "In our tests on 74 crystals, none a known magnet or with a U, 83 quadrupole couplings lay typically 10% from the measured ones, but small ones can be far off, and in four salts with nearly degenerate d orbitals Fe's Mössbauer splittings were mostly 1.6 to 3 times too large."}, "notes": ["The gradients are for atoms at rest. Vzz is the tensor's principal value of largest size. A coupling is the size of eQVzz/h, for the isotope's tabulated quadrupole moment Q (Stone, IAEA, INDC(NDS)-0833, 2021). A site's number counts its element's sites in the structure's order.", "Spin–orbit coupling is left out, which can move the gradients at and beside Eu and I. In our tests it moved some heavy elements' by next to nothing, and Bi's in Bi₂Se₃ by over half.", "We haven't compared a gradient at Eu with measurement, so the known error doesn't cover it.", "The gradients are those of the magnetic state, whose order, uneven filling of the orbitals or slight distortion can give a site a gradient or an asymmetry that the structure's symmetry forbids. Where it makes a site's atoms differ, the largest is given. An NQR line leaves out the hyperfine field of that order, which would split it.", "The remaining notes are on the crystal's structure and ground state.", "r²SCAN can make the volume of a compound of divalent Eu 5% too small.", "r²SCAN puts europium's filled 4f states too high, so the real gap may be much wider than r²SCAN's.", "With spin–orbit coupling a gap in r²SCAN+rVV10 is usually too narrow, so it needn't be nearer the real one than the gap without.", "r²SCAN+rVV10 can choose the wrong magnetic order, or give one to a crystal that really has none."], "values": {"sites": {"Eu": {"Vzz_1e21_V_per_m2": -3.6, "asymmetry": 0.35, "isotope": "151Eu", "quadrupole_coupling_size_MHz": 78.5, "highest_NQR_line_MHz": 23.0}, "I1": {"Vzz_1e21_V_per_m2": 7.76, "asymmetry": 0.27, "Vzz_axis": "at 27° to its shortest bond (to Eu)", "isotope": "127I", "quadrupole_coupling_size_MHz": 129, "highest_NQR_line_MHz": 38.2}, "I2": {"Vzz_1e21_V_per_m2": -11.2, "asymmetry": 0.68, "Vzz_axis": "at 77° to its shortest bond (to Eu)", "isotope": "127I", "quadrupole_coupling_size_MHz": 186, "highest_NQR_line_MHz": 51.9}}}, "structure": {"cell": {"a": 7.501, "b": 8.219, "c": 7.823, "beta": 97.83}, "sites": [["Eu", "4e", 0.2106, 0.055, 0.3079], ["I", "4e", 0.0816, 0.7266, 0.5033], ["I", "4e", 0.4008, 0.1072, 0.7172]], "relaxed_in": "r²SCAN+rVV10", "starting_structure": "a measured one from the Crystallography Open Database"}, "ground_state": {"method": "r²SCAN+rVV10", "program": "dft", "energy_above_hull_meV_per_atom": 0, "magnetic_order": "ferromagnetic"}, "notes_on_the_results": {"notes": ["By Löwdin's projections, I1's p orbital along the axis of Vzz holds 1.74 electrons, and the two across it 1.78 each on average; I2's p orbital along the axis of Vzz holds 1.84 electrons, and the two across it 1.75 each on average. These counts move charge from anions to cations, so they compare only between sites with like neighbours, and to about 0.03 electron. In our tests an imbalance of under 0.2 electron followed the gradient poorly."]}, "run_times": {"this_property": ["r²SCAN+rVV10 single point with electric field gradients (12 atoms, 128 k-points, spin-polarised): 90 s on 16 vCPUs (AMD EPYC).", "r²SCAN+rVV10 single point (12 atoms, 128 k-points, spin-polarised): 82 s on 16 vCPUs (AMD EPYC).", "Together these used 46 vCPU-minutes."]}}